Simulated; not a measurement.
{"formula": "Sr2Pd3Ga9", "space_group": "C2/c", "property": "orbital make-up of the electronic states", "method": {"name": "r²SCAN, with Löwdin's projections of the states", "program": "our DFT code", "known_error": "In our tests on 61 crystals, our DFT code and VASP agreed within 0.05 eV on a centre and 1 point on a share nine times in ten, but another choice of orbitals often changes a share by 10 to 60% of itself, and typically moves a centre by 0.1 eV, or by 0.3 for an early metal's d and 0.7 for a metal's p."}, "notes": ["Our DFT code projects the states on free atoms' orbitals, made orthogonal by Löwdin's method, and our own script averages over energy, so counts and shares are approximate.", "A shell's centre is the mean energy of the middle 80% of its filled states, over all its element's atoms, and its marks are the means around their 10% and 90% points. Its count includes its share of the bonds, so a formally empty shell has one too.", "Energies are from the Fermi level, and states are counted down to −12 eV, or −17 for Ga 4s and Ga 4p. A shell may have gaps between its marks, so its centre is a mean and needn't be a level. Weight in a distant band can pull a mark far out, and the centre too.", "Densities of states are of both spins, and are converged to about 5%, except beside narrow peaks and in dips. Those at the Fermi level are averaged over about 0.1 eV, so beside a steep edge they take in its tail.", "The rest of the states lies in shells that aren't named, such as most elements' outer s, or in no orbital, as between the atoms. Most metals' empty p shells aren't projected on, so their neighbours' counts and shares take in part of that weight.", "The empty d shell of Sr is projected on for the shares, and not for the counts.", "The d shell of Sr is wide enough to take in part of the neighbours' states, so its weight at the Fermi level can be too high."], "values": {"filled_shells": {"Pd 4d": {"electrons_per_atom": 9.2, "centre_eV": -3.82, "lower_mark_eV": -5.4, "upper_mark_eV": -2.4}, "Ga 4s": {"electrons_per_atom": 1.2, "centre_eV": -6.28, "lower_mark_eV": -9.7, "upper_mark_eV": -1.8}, "Ga 4p": {"electrons_per_atom": 2.1, "centre_eV": -3.46, "lower_mark_eV": -8.2, "upper_mark_eV": -0.7}}, "states_at_the_fermi_level_per_eV_per_atom": 0.19, "mean_states_per_eV_per_atom_in_ranges_from_the_fermi_level": {"−1.5 to 0 eV": 0.35, "−0.3 to 0 eV": 0.24, "0 to 0.3 eV": 0.17, "0 to 1.5 eV": 0.31}, "shares_at_the_fermi_level_percent": {"Ga 4p": 51, "Sr 4d": 19, "Ga 4s": 13, "Pd 4d": 12, "the rest": 4}, "states_at_the_fermi_level_per_eV_per_atom_of_its_element": {"Sr 4d": 0.26, "Pd 4d": 0.11, "Ga 4s": 0.039, "Ga 4p": 0.15}}, "structure": {"cell": {"a": 13.419, "b": 7.713, "c": 10.751, "beta": 114.66}, "sites": [["Sr", "8f", 0.1674, 0.0834, 0.2504], ["Pd", "4c", 0.25, 0.25, 0], ["Pd", "8f", 0.0836, 0.2469, 0.5], ["Ga", "4e", 0, 0.3815, 0.25], ["Ga", "8f", 0.0589, 0.0894, 0.9253], ["Ga", "8f", 0.1005, 0.3183, 0.7486], ["Ga", "8f", 0.1022, 0.4179, 0.061], ["Ga", "8f", 0.2215, 0.42, 0.4249]], "relaxed_in": "r²SCAN", "starting_structure": "a calculated one from the Alexandria database"}, "ground_state": {"method": "r²SCAN", "program": "our DFT code", "energy_above_hull_meV_per_atom": 44, "magnetic_order": "none"}, "notes_on_the_results": {"notes": ["Within 1.5 eV of the Fermi level the density of states, per eV and atom and averaged over about 0.1 eV, is highest (0.43) at −1.25 eV. Within 1.5 eV of the Fermi level it is lowest (0.17) at +0.10 eV."]}, "run_times": {"this_property": ["Our DFT code, r²SCAN single point with density of states, 2 runs (28 atoms, 6×6×6 k-mesh, 10×10×10 k-mesh for the density of states): 6.8 to 7.7 min each on 16 vCPUs (Intel Xeon).", "Of these, the runs added for the analysis of the shells (methods run: r²SCAN) used 2.1 vCPU-hours.", "Of these, the runs added for the analysis of the Fermi level (methods run: r²SCAN) used 1.8 vCPU-hours.", "A calculation may also rest on runs that weren't added for it."]}}